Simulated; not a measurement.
{"series": "ZnO with n Be on cation sites, in a cell of 48 formula units, as a film at -2% strain", "what_changes": "the number n", "about": "These values are gathered from the members' own records, and the series may have further members that aren't given here. A pair of members is compared in the methods that have both. The methods disagree on it if two put it in opposite orders, each by more than any stated margin, and it's otherwise too close to tell if one is within that margin. Signs are counted likewise. A percentage is null where the mean size is within the margin. Agreement between methods doesn't show that they're right.", "quantities": [{"quantity": "the wurtzite phase's gap, in eV", "methods_and_checks": ["DFT, from structures that the learned potential PET-MAD proposed. Each semilocal functional has its own relaxations, and any other method is a single point on those of r²SCAN+rVV10. A film is a bulk cell, strained from its own composition's stress-free wurtzite phase. The gap counts a defect's level. The nearest checks against measurements follow. The HSE06 gap, against AlScN, AlBN, AlYN and ZnMgO films: 12% off on 13 values (mark 10%); the changes are 39% off; 7 of 8 go the right way. This missed our marks."], "members": [{"member": "n = 0 (Zn48O48)", "r²SCAN+rVV10": 1.19, "r²SCAN": 1.23, "PBEsol": 0.69, "LDA": 0.78, "HSE06": 2.54, "G₀W₀@r²SCAN": 3.07}, {"member": "n = 4 (Zn44Be4O48)", "r²SCAN+rVV10": 1.45, "r²SCAN": 1.49, "PBEsol": 0.94, "LDA": 1.05, "HSE06": 2.79}, {"member": "n = 12 (Zn36Be12O48)", "r²SCAN+rVV10": 2.08, "r²SCAN": 2.1, "PBEsol": 1.54, "LDA": 1.68, "HSE06": 3.42}], "agreement": {"margin": 0.03, "all methods": {"on_each_member's_sign": {"agree": 3, "disagree": 0}, "on_each_pair's_order": {"agree": 3, "disagree": 0}}, "r²SCAN against r²SCAN+rVV10": {"on_each_member's_sign": {"agree": 3, "disagree": 0}, "on_each_pair's_order": {"agree": 3, "disagree": 0}, "mean_difference": 0.0333, "mean_absolute_difference_as_percent_of_the_mean_size": 2.1, "mean_absolute_difference_in_changes_between_members_as_percent_of_their_mean_size": 2.2}, "PBEsol against r²SCAN+rVV10": {"on_each_member's_sign": {"agree": 3, "disagree": 0}, "on_each_pair's_order": {"agree": 3, "disagree": 0}, "mean_difference": -0.517, "mean_absolute_difference_as_percent_of_the_mean_size": 32.8, "mean_absolute_difference_in_changes_between_members_as_percent_of_their_mean_size": 4.5}, "LDA against r²SCAN+rVV10": {"on_each_member's_sign": {"agree": 3, "disagree": 0}, "on_each_pair's_order": {"agree": 3, "disagree": 0}, "mean_difference": -0.403, "mean_absolute_difference_as_percent_of_the_mean_size": 25.6, "mean_absolute_difference_in_changes_between_members_as_percent_of_their_mean_size": 1.1}, "HSE06 against r²SCAN+rVV10": {"on_each_member's_sign": {"agree": 3, "disagree": 0}, "on_each_pair's_order": {"agree": 3, "disagree": 0}, "mean_difference": 1.34, "mean_absolute_difference_as_percent_of_the_mean_size": 85.4, "mean_absolute_difference_in_changes_between_members_as_percent_of_their_mean_size": 1.1}}}, {"quantity": "the barrier to uniform reversal by the layered hexagonal structure, in meV per formula unit", "methods_and_checks": ["DFT, from structures that the learned potential PET-MAD proposed. Each semilocal functional has its own relaxations, and any other method is a single point on those of r²SCAN+rVV10. A film is a bulk cell, strained from its own composition's stress-free wurtzite phase. A barrier is its top over the starting state, so it leaves out the larger climb from any lower structure on the way. Barriers have no measured values. The nearest checks against measurements follow, for r²SCAN+rVV10. The steepest slope of a uniform reversal's energy against its polarisation, in stress-free cells, against alloy films' coercive fields: 4.0 times as large on 9 values (mark 50%). This missed our marks. In clamped AlScN it's 6 times. Films switch by nuclei and moving walls. That slope's relative changes, against those of coercive fields: the changes are 39% off; 12 of 14 go the right way. This met our marks."], "members": [{"member": "n = 0 (Zn48O48)", "r²SCAN+rVV10": 385.1, "r²SCAN": 372.6, "PBEsol": 367.3, "LDA": 404.8, "HSE06": 411.2, "RPA@r²SCAN": 415.8}, {"member": "n = 4 (Zn44Be4O48)", "r²SCAN+rVV10": 332.5, "r²SCAN": 316.7, "PBEsol": 309.7, "LDA": 342.3, "HSE06": 329.3}, {"member": "n = 12 (Zn36Be12O48)", "r²SCAN+rVV10": 292.4, "r²SCAN": 273.1, "PBEsol": 275.9, "LDA": 312.2, "HSE06": 264.1}], "agreement": {"margin": 2.0, "all methods": {"on_each_member's_sign": {"agree": 3, "disagree": 0}, "on_each_pair's_order": {"agree": 3, "disagree": 0}}, "r²SCAN against r²SCAN+rVV10": {"on_each_member's_sign": {"agree": 3, "disagree": 0}, "on_each_pair's_order": {"agree": 3, "disagree": 0}, "mean_difference": -15.9, "mean_absolute_difference_as_percent_of_the_mean_size": 4.7, "mean_absolute_difference_in_changes_between_members_as_percent_of_their_mean_size": 7.3}, "PBEsol against r²SCAN+rVV10": {"on_each_member's_sign": {"agree": 3, "disagree": 0}, "on_each_pair's_order": {"agree": 3, "disagree": 0}, "mean_difference": -19.0, "mean_absolute_difference_as_percent_of_the_mean_size": 5.7, "mean_absolute_difference_in_changes_between_members_as_percent_of_their_mean_size": 6.8}, "LDA against r²SCAN+rVV10": {"on_each_member's_sign": {"agree": 3, "disagree": 0}, "on_each_pair's_order": {"agree": 3, "disagree": 0}, "mean_difference": 16.4, "mean_absolute_difference_as_percent_of_the_mean_size": 4.9, "mean_absolute_difference_in_changes_between_members_as_percent_of_their_mean_size": 10.8}, "HSE06 against r²SCAN+rVV10": {"on_each_member's_sign": {"agree": 3, "disagree": 0}, "on_each_pair's_order": {"agree": 3, "disagree": 0}, "mean_difference": -1.8, "mean_absolute_difference_as_percent_of_the_mean_size": 5.7, "mean_absolute_difference_in_changes_between_members_as_percent_of_their_mean_size": 58.7}}}, {"quantity": "the barrier on the lowest free path found, in meV per formula unit", "methods_and_checks": ["DFT, from structures that the learned potential PET-MAD proposed. Each semilocal functional has its own relaxations, and any other method is a single point on those of r²SCAN+rVV10. A film is a bulk cell, strained from its own composition's stress-free wurtzite phase. A barrier is its top over the starting state, so it leaves out the larger climb from any lower structure on the way. On a free path the rows of atoms needn't reverse in step, so its barrier depends on the cell's size. The main method is r²SCAN+rVV10. The other methods have only the saddle that is highest in the main one. Barriers have no measured values. The nearest checks against measurements follow, for r²SCAN+rVV10. The steepest slope of a uniform reversal's energy against its polarisation, in stress-free cells, against alloy films' coercive fields: 4.0 times as large on 9 values (mark 50%). This missed our marks. In clamped AlScN it's 6 times. Films switch by nuclei and moving walls. That slope's relative changes, against those of coercive fields: the changes are 39% off; 12 of 14 go the right way. This met our marks."], "members": [{"member": "n = 0 (Zn48O48)", "r²SCAN+rVV10": 80.5, "r²SCAN": 73.1, "PBEsol": 70.3, "LDA": 79.7, "HSE06": 67.6}, {"member": "n = 4 (Zn44Be4O48)", "r²SCAN+rVV10": 71.1, "r²SCAN": 64.2, "PBEsol": 62.4, "LDA": 71.3, "HSE06": 57.0}, {"member": "n = 12 (Zn36Be12O48)", "r²SCAN+rVV10": 54.9, "r²SCAN": 49.3, "PBEsol": 48.2, "LDA": 57.1, "HSE06": 40.1}], "agreement": {"margin": 2.0, "all methods": {"on_each_member's_sign": {"agree": 3, "disagree": 0}, "on_each_pair's_order": {"agree": 3, "disagree": 0}}, "r²SCAN against r²SCAN+rVV10": {"on_each_member's_sign": {"agree": 3, "disagree": 0}, "on_each_pair's_order": {"agree": 3, "disagree": 0}, "mean_difference": -6.63, "mean_absolute_difference_as_percent_of_the_mean_size": 9.6, "mean_absolute_difference_in_changes_between_members_as_percent_of_their_mean_size": 7.0}, "PBEsol against r²SCAN+rVV10": {"on_each_member's_sign": {"agree": 3, "disagree": 0}, "on_each_pair's_order": {"agree": 3, "disagree": 0}, "mean_difference": -8.53, "mean_absolute_difference_as_percent_of_the_mean_size": 12.4, "mean_absolute_difference_in_changes_between_members_as_percent_of_their_mean_size": 13.7}, "LDA against r²SCAN+rVV10": {"on_each_member's_sign": {"agree": 3, "disagree": 0}, "on_each_pair's_order": {"agree": 3, "disagree": 0}, "mean_difference": 0.533, "mean_absolute_difference_as_percent_of_the_mean_size": 1.5, "mean_absolute_difference_in_changes_between_members_as_percent_of_their_mean_size": 11.7}, "HSE06 against r²SCAN+rVV10": {"on_each_member's_sign": {"agree": 3, "disagree": 0}, "on_each_pair's_order": {"agree": 3, "disagree": 0}, "mean_difference": -13.9, "mean_absolute_difference_as_percent_of_the_mean_size": 20.2, "mean_absolute_difference_in_changes_between_members_as_percent_of_their_mean_size": 7.4}}}, {"quantity": "the polarisation that reverses by the layered hexagonal structure, in μC/cm²", "methods_and_checks": ["DFT, from structures that the learned potential PET-MAD proposed. Each semilocal functional has its own relaxations, and any other method is a single point on those of r²SCAN+rVV10. A film is a bulk cell, strained from its own composition's stress-free wurtzite phase. The nearest checks against measurements follow, for r²SCAN+rVV10. The polarisation, against the remanent one of AlScN, AlBN, AlYN, AlGdN, GaScN and ZnMgO films: 7% off on 15 values (mark 10%); the changes are 37% off; 6 of 6 go the right way. This met our marks."], "members": [{"member": "n = 0 (Zn48O48)", "r²SCAN+rVV10": 94.5, "r²SCAN": 93.6, "PBEsol": 94.4, "LDA": 97.3}, {"member": "n = 4 (Zn44Be4O48)", "r²SCAN+rVV10": 96.8, "r²SCAN": 95.9, "PBEsol": 96.7, "LDA": 99.7}, {"member": "n = 12 (Zn36Be12O48)", "r²SCAN+rVV10": 100.9, "r²SCAN": 99.0, "PBEsol": 100.9, "LDA": 104.0}], "agreement": {"margin": 0.3, "all methods": {"on_each_member's_sign": {"agree": 3, "disagree": 0}, "on_each_pair's_order": {"agree": 3, "disagree": 0}}, "r²SCAN against r²SCAN+rVV10": {"on_each_member's_sign": {"agree": 3, "disagree": 0}, "on_each_pair's_order": {"agree": 3, "disagree": 0}, "mean_difference": -1.23, "mean_absolute_difference_as_percent_of_the_mean_size": 1.3, "mean_absolute_difference_in_changes_between_members_as_percent_of_their_mean_size": 15.6}, "PBEsol against r²SCAN+rVV10": {"on_each_member's_sign": {"agree": 3, "disagree": 0}, "on_each_pair's_order": {"agree": 3, "disagree": 0}, "mean_difference": -0.0667, "mean_absolute_difference_as_percent_of_the_mean_size": 0.1, "mean_absolute_difference_in_changes_between_members_as_percent_of_their_mean_size": 1.6}, "LDA against r²SCAN+rVV10": {"on_each_member's_sign": {"agree": 3, "disagree": 0}, "on_each_pair's_order": {"agree": 3, "disagree": 0}, "mean_difference": 2.93, "mean_absolute_difference_as_percent_of_the_mean_size": 3.0, "mean_absolute_difference_in_changes_between_members_as_percent_of_their_mean_size": 4.7}}}]}